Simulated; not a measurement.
{"formula": "YGaO3", "space_group": "P6_3/mmc", "property": "band gap under pressure", "method": {"name": "r²SCAN, from cells of slightly less and more volume with the shape and atoms relaxed, at 0 K", "program": "dft", "known_error": "In our tests of r²SCAN on nine mostly stiff crystals without moments, the gap's dE/d ln V was on average 1.0 eV from the measured one and its dE/dP 7 meV per GPa, though a soft crystal's error per GPa can be many times that."}, "notes": ["The remaining notes are on the crystal's structure and ground state.", "Another structure of this formula, one from the Materials Project in space group P6_3cm, lies 18 meV per atom below the crystal.", "The gap in r²SCAN is typically 20 to 30% too narrow, by our tests."], "caution": "The crystal's structure or ground state is in some doubt; see the notes after the results.", "values": {"gap_slope_with_pressure_meV_per_GPa": 34.5, "gap_slope_with_log_volume_eV": -6.19, "least_direct_gap_slope_with_log_volume_eV": -6.53, "hydrostatic_bulk_modulus_GPa": 180}, "structure": {"cell": {"a": 3.52, "c": 11.52}, "sites": [["Y", "2a", 0, 0, 0], ["Ga", "2c", "1/3", "2/3", 0.25], ["O", "2b", 0, 0, 0.25], ["O", "4f", "1/3", "2/3", 0.0871]], "relaxed_in": "r²SCAN", "starting_structure": "a calculated one from the Alexandria database"}, "ground_state": {"method": "r²SCAN", "program": "dft", "energy_above_hull_meV_per_atom": 56, "band_gap_eV": 3.29, "magnetic_order": "none"}, "notes_on_the_results": {"notes": ["With 2% less and more volume (steps of 0.02 in ln V), and the shape and atoms relaxed, the pressure changes by +3.75 and −3.43 GPa, which is a bulk modulus of 180 GPa. Each 1% of volume changes a by 0.38% and c by 0.24%.", "The r²SCAN gap changes by +124 meV when squeezed and by −123 meV when stretched, so dE/d ln V is −6.19 eV and dE/dP is 34.5 meV per GPa.", "The least direct gap changes by +132 meV when squeezed and by −130 meV when stretched, so its dE/d ln V is −6.53 eV and its dE/dP is 36.4 meV per GPa.", "The remaining notes are on the crystal's structure and ground state.", "Another structure of this formula, one built by analogy in space group Pnma, lies 25 meV per atom below the crystal."]}, "run_times": {"this_property": ["r²SCAN relaxation in a fixed cell, 5 runs (10 atoms, 484 k-points): from 5 s to 10 s (both of those: 3 steps) on 16 vCPUs (AMD EPYC), summing to 35 s.", "r²SCAN single point with band energies, 3 runs (10 atoms, 98 k-points): from 8 s (bands at 40 k-points) to 9 s (bands at 46 k-points) on 4 vCPUs (AMD EPYC), summing to 25 s.", "Together these used 11 vCPU-minutes."]}}